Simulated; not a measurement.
{"formula": "TlCr2Cl6", "space_group": "P2_1/m", "property": "magnetic ground state among collinear orders", "method": {"name": "r²SCAN+U+rVV10 (U = 1 eV on Cr)", "program": "dft", "known_error": "On oxides and halides with a U in our tests, it told rightly whether a magnet has a net moment or is an antiferromagnet in 158 of 184, missed measured ordered moments by 0.3 μB on average, and gave an order to 10 of 11 that really have none. Its competing phases and elements may have used any of our builds. Put on one zero, their energies agreed within 0.13 meV per atom in nine of ten, but about one magnetic run in fifty ended in another state."}, "notes": ["The moments are spins alone, and a site's is that within a sphere whose radius is about 0.4 of its atom's shortest bond.", "A label such as Cl2 counts that element's sites, in the structure's order.", "The values with spin–orbit coupling rest on a further run, with no atom moved and the spins started along c. All the others leave it out.", "The polarisation is averaged over about 0.1 eV."], "caution": "Some of these results are doubtful; see the notes after them.", "values": {"magnetic_order": "ferromagnetic", "kind_of_order_is_decided_in_this_method": false, "net_moment_μB_per_formula_unit": 7.0, "magnetisation_T": 0.34, "site_moments_μB": {"Cr": 3.14, "Cl2": -0.03}, "spin_polarisation_at_fermi_level_percent": 100, "whole_band_gap_of_the_insulating_spin_eV": 4.14, "with_spin_orbit": {"sizes_of_spin_moments_μB": {"Cr": 3.14}, "net_spin_moment_μB_per_formula_unit": 7.0}, "without_it_on_the_same_k_points": {"sizes_of_spin_moments_μB": {"Cr": 3.14}, "net_spin_moment_μB_per_formula_unit": 7.0}, "list_of_orders": [{"order": "parallel spins", "energy_meV_per_magnetic_atom": 0}, {"order": "spins opposed in none of the Cr–Cr pairs at 3.57 Å and all at 6.95 Å", "energy_meV_per_magnetic_atom": 1.0}, {"order": "spins opposed in half of the Cr–Cr pairs at 3.57 Å and none at 6.95 Å", "energy_meV_per_magnetic_atom": 2.4}, {"order": "spins opposed in half of the Cr–Cr pairs at 3.57 Å and all at 6.95 Å", "energy_meV_per_magnetic_atom": 2.7}, {"order": "spins opposed in all of the Cr–Cr pairs at 3.57 Å and none at 6.95 Å", "energy_meV_per_magnetic_atom": 4.4}]}, "structure": {"cell": {"a": 6.292, "b": 10.887, "c": 6.975, "beta": 90.19}, "sites": [["Tl", "2e", 0.2123, 0.25, 0.49], ["Cr", "4f", 0.2612, 0.5853, 0.9843], ["Cl", "2e", 0.6151, 0.25, 0.2304], ["Cl", "2e", 0.8762, 0.25, 0.8318], ["Cl", "4f", 0.063, 0.0588, 0.1993], ["Cl", "4f", 0.4309, 0.0722, 0.808]], "relaxed_in": "r²SCAN+U+rVV10 (U = 1 eV on Cr)", "starting_structure": "a calculated one from the Alexandria database"}, "ground_state": {"method": "r²SCAN+U+rVV10", "program": "dft", "energy_above_hull_meV_per_atom": 54}, "notes_on_the_results": {"notes": ["By their coarse meshes of k-points, the list's energies can be several meV off.", "The crystal's relaxation began in space group P-31m with 9 atoms in the primitive cell, and didn't keep that symmetry.", "The magnetic order is undecided, since an order that lay near or below parallel spins in rougher runs has no final run on this structure. The values are for the lowest that has one.", "This is the lowest state found from 13 collinear starts. The list's distances and energies, per Cr, are from rougher runs with fewer k-points, on the structure to which parallel spins first relaxed. With the two compared states relaxed and with the full k-points, the best other state of short period lies 7.6 meV per Cr higher. An order that turns over less often, as with two layers up and two down, or unevenly, as with one spin in four, lies closer to parallel spins, at +3.6 meV per Cr with the full k-points, but isn't counted as the best other state. The list leaves out further states, from +4.6 up.", "Parallel spins gain 6.7 meV per Cr by a distortion that changes the crystal's symmetry, to which an opposed order led.", "Another order, which lay 1.0 meV per Cr above parallel spins in the rougher runs, has no final run on this state's structure. So their lead may be smaller.", "The electrons with a U may settle in several states, and this is the lowest that a search found in this cell. A run that starts from free atoms' orbitals, with high parallel spins, ends instead in another metallic state. That lies 9 meV per atom above the lowest state that a search of the orbitals finds, with both on a starting guess that a learned potential had relaxed and DFT hadn't.", "The ground state's Fermi level lies about 0.2 eV above a gap of about 1.4 eV, with 2 electrons between them for every 18 atoms, and about 0.2 eV below a gap of about 0.5 eV, with 2 holes between them for every 18 atoms. It is a half-metal, with its gap in the minority spin.", "The crystal comes out as a metal with its U, which suits insulators: a U favours moments, and an order of charges or orbitals that would open a gap can be missed."]}}